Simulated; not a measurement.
{"formula": "Pr2ZrSe5", "space_group": "Pnma", "property": "effective masses", "method": {"name": "r²SCAN without spin–orbit coupling or phonons, as the bare bands' conductivity masses, averaged over each edge's carriers at 300 K", "program": "Our DFT code and BoltzTraP2 26.3.1", "known_error": "We have no test with 4f electrons in the core, and in our tests against HSE06 with spin–orbit coupling, r²SCAN's mean masses were 8% off for the electrons of 12 semiconductors and 13% off for the holes of nine, which were mostly too light."}, "notes": ["A carrier's mass is the harmonic mean over directions.", "The distance to the next band is the least at one k-point, among the states within 0.1 eV of the edge.", "Real 4f levels, which are left out, can lie within the gap, and then take the place of a band edge.", "The remaining notes are on the crystal's structure and ground state.", "Pr is calculated as trivalent, with its 4f electrons held in the core, so their moment and levels are left out. Its PAW file is pslibrary's, regenerated with an added f projector that was set by agreement with VASP."], "structure": {"cell": {"a": 12.275, "b": 8.377, "c": 7.776}, "sites": [["Pr", "8d", 0.1771, 0.0024, 0.0338], ["Zr", "4c", 0.4926, 0.25, 0.077], ["Se", "4c", 0.2062, 0.25, 0.321], ["Se", "4c", 0.3176, 0.25, 0.8412], ["Se", "4c", 0.4953, 0.25, 0.4441], ["Se", "8d", 0.0859, 0.0364, 0.6647]], "relaxed_in": "r²SCAN", "starting_structure": "a calculated one from the Materials Project"}, "values": {"electron_mass_mₑ": 0.66, "electron_masses_by_direction_mₑ": {"along b": 0.45, "along a": 0.85, "along c": 0.88}, "electron_density_of_states_mass_mₑ": 0.65, "effective_density_of_conduction_states_at_300_K_per_cm3": 1.3e+19, "conduction_bottom_at": "Γ", "distance_to_the_next_conduction_band_eV": 0.36, "hole_mass_mₑ": 0.54, "hole_masses_by_direction_mₑ": {"along c": 0.36, "along b": 0.59, "along a": 0.91}, "hole_density_of_states_mass_mₑ": 0.53, "effective_density_of_valence_states_at_300_K_per_cm3": 9.7e+18, "valence_top_at": "Γ", "distance_to_the_next_valence_band_eV": 0.24}, "ground_state": {"method": "r²SCAN", "program": "our DFT code", "energy_above_hull_meV_per_atom": 0, "magnetic_order_without_4f_moments": "none"}, "notes_on_the_results": {"notes": ["The remaining notes are on the crystal's structure and ground state.", "At its size, the gap in r²SCAN is typically 20 to 40% too narrow, by our tests, and can be under half the real one."]}, "run_times": {"this_property": ["Our DFT code, r²SCAN single point with band energies, 6 runs (32 atoms, 18 k-points): from 21 s (bands at 20 k-points) to 2.3 min (bands at 320 k-points) on 16 vCPUs (AMD EPYC), summing to 7.5 min.", "BoltzTraP2, band interpolation and Boltzmann transport (32 atoms, 5 bands, 323 irreducible k-points): 5 s on 4 vCPUs (Intel Xeon).", "Together these used 2.0 vCPU-hours."]}}